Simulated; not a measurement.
{"formula": "AgI", "space_group": "P6_3mc", "property": "the elastic constants, and the bulk, shear and Young's moduli, in a hybrid", "method": {"name": "small strains in a hybrid, starting from the crystal as relaxed in r²SCAN0", "program": "dft", "run_in": "r²SCAN0", "as_run": ["The DFT code strained the relaxed crystal in r²SCAN0. Its stresses are corrected for a coarse k-mesh by runs of r²SCAN."], "in_general": "The crystal is strained slightly along each independent direction, in the hybrid that relaxed it and its own magnetic order. Each cell's atoms are relaxed on a coarse k-mesh, and r²SCAN's change of stress on a fine one corrects for that, except in a magnetic or correlated insulator, or where a strain nearly closes r²SCAN's gap. The moduli are Hill's means at 0 K. The DFT code relaxes the crystal and each strained cell's atoms, and gives the stresses. Our own scripts combine them and fit the constants."}, "notes": ["The DFT code strained the relaxed crystal in r²SCAN0. Its stresses are corrected for a coarse k-mesh by runs of r²SCAN."], "structure": {"cell": {"a": 4.664, "c": 7.603}, "sites": [["Ag", "2b", "1/3", "2/3", 0], ["I", "2b", "1/3", "2/3", 0.3753]], "relaxed_in": "r²SCAN0", "starting_structure": "a measured one from the Crystallography Open Database"}, "values": {"bulk_modulus_in_GPa": 28, "shear_modulus_in_GPa": 5, "Young's_modulus_in_GPa": 14}, "notes_on_the_results": {"notes": ["Elastic constants in GPa (atoms relaxed under strains of about 1%, x along a and y in the plane of a and b): C₁₁ = 34.5, C₁₂ = 25.1, C₁₃ = 22.9, C₃₃ = 39.3, C₄₄ = 4.4.", "A polycrystal, by Hill's mean: bulk modulus 27.8 GPa, shear modulus 5.1 GPa, Young's modulus 14.4 GPa, Poisson's ratio 0.41.", "Held at the hybrid's lattice and not its own, and with its atoms relaxed, r²SCAN gives a bulk modulus of 28.0 GPa and a shear modulus of 5.1 GPa."]}, "run_times": {"this_calculation": ["r²SCAN relaxation in a fixed cell for the elastic constants, 5 runs (4 atoms, 196 k-points, 3 steps): 26 to 63 s each on 4 vCPUs (Intel Xeon), summing to 3.5 min.", "r²SCAN0 relaxation in a fixed cell for the elastic constants, 4 runs (4 atoms, 48 k-points, 1 step): 20 to 69 s each on 16 vCPUs, summing to 2.6 min.", "r²SCAN single point for the elastic constants, 8 runs (4 atoms): from 2 s (48 k-points) to 13 s (196 k-points) on 4 vCPUs, summing to 49 s.", "Together these used 59 vCPU-minutes."]}}